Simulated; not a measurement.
{"formula": "Cu6Sn5", "space_group": "C2/c", "property": "the elastic constants, and the bulk, shear and Young's moduli", "method": {"name": "small strains, starting from the crystal as relaxed in vdW-DF-cx", "program": "VASP 6.6.1", "run_in": "vdW-DF-cx", "as_run": ["VASP strained the relaxed crystal, in vdW-DF-cx."], "in_general": "The cell is strained slightly along each independent direction, its atoms are relaxed, and the elastic constants are read from the stresses, in the ground state's own method and magnetic order. The moduli are Hill's means for a dense polycrystal at 0 K. They say how a perfect crystal gives at first, and nothing of when it yields or breaks. Our DFT code, VASP or ABINIT gives the forces and stresses, and our own scripts fit the constants to them. Outside our DFT code they also relax the atoms, and they correct VASP's stress for its cutoff."}, "notes": ["VASP strained the relaxed crystal, in vdW-DF-cx."], "values": {"bulk_modulus_in_GPa": 92, "shear_modulus_in_GPa": 41, "Young's_modulus_in_GPa": 108}, "structure": {"cell": {"a": 11.008, "b": 7.274, "c": 9.778, "beta": 98.54}, "sites": [["Cu", "4a", 0, 0, 0], ["Cu", "4e", 0, 0.1596, 0.25], ["Cu", "8f", 0.1016, 0.4716, 0.2039], ["Cu", "8f", 0.1932, 0.0051, 0.8899], ["Sn", "4e", 0, 0.7984, 0.25], ["Sn", "8f", 0.1087, 0.3369, 0.4716], ["Sn", "8f", 0.2136, 0.1547, 0.1426]], "relaxed_in": "vdW-DF-cx", "starting_structure": "a measured one from the Crystallography Open Database"}, "notes_on_the_results": {"notes": ["Elastic constants in GPa (atoms relaxed under strains of about 2%, x along a and y in the plane of a and b): C₁₁ = 153, C₁₂ = 62.9, C₁₃ = 59.3, C₂₂ = 150, C₂₃ = 66.0, C₃₃ = 147, C₄₄ = 35.7, C₅₅ = 42.5, C₆₆ = 42.2, C₁₅ = −6.5, C₂₅ = 5.2, C₃₅ = −1.1, C₄₆ = −0.8.", "A polycrystal, by Hill's mean: bulk modulus 91.8 GPa, shear modulus 41.2 GPa, Young's modulus 108 GPa, Poisson's ratio 0.30."]}, "run_times": {"this_calculation": ["The learned potential PET-OMat, finite-difference Hessian to precondition DFT's relaxation, 8 runs (22 atoms): 10 to 15 s each on 4 vCPUs (AMD EPYC), summing to 1.7 min.", "VASP, vdW-DF-cx relaxation in a fixed cell for the elastic constants, 8 runs (22 atoms, 486 k-points): from 50 min (4 steps) to 4.6 h (5 steps) on 32 vCPUs, summing to 17 h.", "Together these used 551 vCPU-hours."]}}